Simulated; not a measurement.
{"step": "Ir(Me-amd)(CO)2* → Ir(Me-amd)(CO)* + CO*", "covered_by": "Zn*, 25 in the cell, or 15.5 a nm²", "abbreviations": {"Me-amd": "N,N'-dimethylacetamidinate, C4H9N2"}, "face": "Ir(111)", "about": "Part of a network of reactions for the thermal atomic layer deposition of Ir on itself. The slab was cut from the crystal at rev-vdW-DF2's lattice (a = 3.859 Å), and is 11.1 Å thick, with its lowest 67% of atoms held. In rev-vdW-DF2's tests of this slab with Cl, CO and an adatom, a finer k-mesh than the energies' moved an energy of adsorption by up to 0.02 eV (1.0%), a wider cell (where the site was the same) by 0.05 eV (2.3%), and more held layers by 0.06 eV (2.9%), where the percentages are of those energies' mean size.", "method": "Plane-wave PAW DFT in our DFT code. rev-vdW-DF2 made the structures and vibrations, from starts that learned potentials proposed, and r²SCAN+rVV10, optB88-vdW and RPBE are single points on those structures. optB88-vdW is close kin to rev-vdW-DF2, so their agreement shows little. RPBE has no dispersion, so it binds large fragments too weakly, to the slab and to each other. A star marks what is adsorbed. Energies are electronic, with no zero-point energy unless they say so. PET-MAD ran with D3 dispersion. The slab is Ir150, with its lowest 100 atoms held, in a cell of 1.61 nm² by 30 Å, with a dipole correction. Its k-mesh is 2×2 shifted for structures and 3×3 shifted for energies, which are extrapolated from a Gaussian smearing of 0.2 eV. Each energy had a search for lower electronic states. rev-vdW-DF2's also tested for a magnet, and the other methods have spin only where it found one. In a bond or a structure the slab's atoms are marked (s) and the layer's (l), and z is from the slab's highest atom under the layer alone. Atoms count as bonded within 1.22 times the sum of their covalent radii plus 0.1 Å, and hollows of different stacking aren't told apart. Wavenumbers are with the slab held still, so by the reduced mass the stretch of a bond to one of its atoms is too low, by up to about half where that atom is much the lighter. The layer is held still too, so the stretch of a heavy atom's bond to one of its light atoms can be several times too low. The layer serves as the surface. Its atoms stay near their places in the lowest arrangement found in which all touch the slab, and none of the slab's moves by over about 1.8 Å. Each energy is taken against that layer alone. Whatever the equation names is added to the whole layer. Whether such a layer would form, or last at a process's temperature, isn't tested here. Each reactant and product is at its lowest found, in a cell of its own with the whole layer.", "the_layer_alone_in_rev-vdW-DF2": {"copies_by_their_bonds": {"Zn to 3 Ir": 25}, "contacts_of_bonding_length_between_copies": {"Zn–Zn": 75}}, "search": "The learned potential PET-MAD began 18 scans and 40 guesses with the bonds half made, and refined the lowest. DFT tried 3 of its lowest paths, and a lower one may exist. Moves between sites are taken to be faster than the step.", "known_errors": ["Against 15 barriers of small molecules on Ru, Rh, Ir and NiAl, derived from measurements (three are those of functionals that match molecular beams, one of them RPBE), the mean absolute error was 0.41 eV (46% of the mean size) in rev-vdW-DF2, 0.50 (55%) in r²SCAN+rVV10, 0.35 (39%) in optB88-vdW and 0.16 (18%) in RPBE. On average rev-vdW-DF2 put the 7 from the gas 0.56 eV (77%) too low, the 5 splittings on the surface 0.29 eV (31%) too low and the 3 recombinations 0.28 eV (22%) too high. In rev-vdW-DF2, 29 differences between them of over 0.2 eV (0.87 on average) were 58% off, and 86% had the right sign. So rev-vdW-DF2 missed our pass mark (0.2 eV and 25%, with differences under 50% off and 85% right in sign). RPBE met it. Trends between faces are barely tested. No measured case had a halogen, a precursor or a large ligand, or was on Mo or a silicide.", "In all 26 whole reactions that were checked against tabulated enthalpies (of metal halides, carbonyls and RuO₄), all four methods put the way from the gaseous precursor to the film too far uphill, by a mean 1.6 to 1.9 eV a molecule (47% to 57% of the mean size). Their spread doesn't show this error, and how it's shared among the steps is unknown.", "That check is of clean faces. Among spectators only two values were checked, water's binding among O on Ru and CO's barrier to burning among O on Rh (with 0.44 of a layer, against the measured 0.5), and the mean absolute error was 0.18 eV (20% of the mean size) in rev-vdW-DF2, 0.33 (37%) in r²SCAN+rVV10, 0.18 (21%) in optB88-vdW and 0.27 (30%) in RPBE. These are too few for a pass.", "A lower arrangement may exist. A fragment that is no step's reactant has seldom had such a start.", "Of 161 random states and tops on covered faces, a search twice as long from another seed found one lower by over 0.1 eV for 29 (18%), by 1.12 eV at most, and only a higher one for 25. It found one for 1 of the 2 that had none.", "In 14 random cases with no spin in the narrower cells, VASP's r²SCAN+rVV10 gave the saddles' heights over their two ends within 0.008 eV of this program's on average (1.0% of their mean size), and 0.04 eV at worst."], "outcome": "The top is a saddle that was converged on DFT's forces, with a negative curvature along its mode. DFT relaxations from its two sides gave the structures before and after it. Those could stop at 0.05 eV/Å, so either may be a shelf and no true minimum.", "top_above_the_reactants_eV": {"covered": {"rev-vdW-DF2": 1.16, "r²SCAN+rVV10": 1.14, "optB88-vdW": 1.13, "RPBE": 1.26, "range": "0.13 eV, 11% of their mean size (0.03 eV without RPBE)"}, "clean": {"rev-vdW-DF2": 0.07, "r²SCAN+rVV10": -0.04, "optB88-vdW": 0.14, "RPBE": 0.82}}, "top_above_the_free_molecule_eV": {"covered": {"rev-vdW-DF2": -0.14, "r²SCAN+rVV10": -0.63, "optB88-vdW": -0.29, "RPBE": 1.83, "range": "2.46 eV, 340% of their mean size (0.49 eV without RPBE)", "signs": "differ, but only by RPBE's"}, "clean": {"rev-vdW-DF2": -3.32, "r²SCAN+rVV10": -4.0, "optB88-vdW": -3.21, "RPBE": -0.64}}, "rise_of_the_top_from_the_clean_face_eV": {"rev-vdW-DF2": 3.18, "r²SCAN+rVV10": 3.37, "optB88-vdW": 2.92, "RPBE": 2.47, "range": "0.90 eV, 30% of their mean size (0.45 eV without RPBE)", "signs": "agree"}, "rates": {"about": "By transition-state theory, at kT/h over the highest in free energy of the top and the two sides, with no tunnelling, diffusion or count of equivalent paths. Where two fragments meet, a constant is per site, and is to be multiplied by both coverages. The adsorbate's atoms vibrate harmonically on a rigid slab, with imaginary modes and those under 50 cm⁻¹ raised to that, which understates the entropy of what is loosely bound. They leave out the layer's own vibrations and the entropy of its arrangements. The products apart have no energy here, so no rise to them is counted.", "°C": [200, 300, 400], "forward": {"rev-vdW-DF2_zero_point_change_to_the_top_eV": -0.06, "rev-vdW-DF2_prefactor_over_the_top_at_300_°C_per_s": "1.4e+13", "log10_rate_constant_per_s": {"rev-vdW-DF2": [1.3, 3.4, 4.9], "r²SCAN+rVV10": [1.6, 3.7, 5.1], "optB88-vdW": [1.7, 3.7, 5.2], "RPBE": [0.3, 2.6, 4.2], "range": [1.4, 1.1, 1.0], "range_without_RPBE": [0.4, 0.3, 0.3]}}, "from_the_gas": {"about": "Of an ideal gas that is trapped at every collision, and then either leaves or takes this step, on 15 sites a nm².", "collisions_per_site_and_s_at_10_Pa": [4400.0, 4000.0, 3700.0], "log10_chance_per_collision": {"rev-vdW-DF2": [-5.1, -5.2, -5.3], "r²SCAN+rVV10": [-0.3, -1.0, -1.7], "optB88-vdW": [-3.5, -3.9, -4.2], "RPBE": [-26.1, -22.6, -20.1], "range": [25.8, 21.6, 18.4], "range_without_RPBE": [4.8, 4.2, 3.6]}}}, "in_rev-vdW-DF2": {"apart": {"Ir(Me-amd)(CO)2*": "Ir to 2 Zn; N to 1 Zn"}, "along_the_path": {"before": {"eV_against_the_top_on_the_structures_mesh": -1.08, "parting_Ir1–C17_Å": 1.87, "bonded": "Ir to 2 Zn; N to 1 Zn"}, "top": {"eV_against_the_top_on_the_structures_mesh": 0.0, "parting_Ir1–C17_Å": 2.85, "bonded": "Ir to 3 Zn; N to 1 Zn; C to 1 Zn"}, "after": {"eV_against_the_top_on_the_structures_mesh": -0.03, "parting_Ir1–C17_Å": 3.5, "bonded": "Ir to 3 Zn; N to 1 Zn; C to 1 Zn"}}, "at_the_top": {"bonds_to_the_slab_Å": {"Ir1–Zn(l)": [2.56, 2.58, 2.73], "N6–Zn(l)": [2.25], "C17–Zn(l)": [2.09]}, "own_bonds_Å": {"Ir1–N6": 2.18, "C2–N6": 1.48, "N6–C7": 1.4, "C7–C8": 1.49, "Ir1–N12": 2.12, "C7–N12": 1.3, "N12–C13": 1.45, "C17–O18": 1.16, "Ir1–C19": 1.84, "C19–O20": 1.17}, "bader_charge_e": -0.7, "bader_charges_e": {"Ir1": 0.22, "C2": 0.3, "N6": -1.06, "C7": 0.97, "C8": 0.01, "N12": -1.14, "C13": 0.35, "C17": 0.83, "O18": -1.11, "C19": 0.82, "O20": -1.12}, "work_function_eV": {"the_layer_alone": 4.69, "with_it": 3.99}, "wavenumbers_cm-1": "59i 45 48 59 71 73 82 91 92 102 109 117 156 182 192 205 231 248 268 291 301 316 349 454 514 542 552 581 603 771 917 993 1019 1085 1093 1103 1121 1144 1270 1349 1386 1389 1409 1415 1419 1427 1435 1445 1617 1878 1925 2894 2931 2942 2961 2967 2989 2997 3013 3036", "structure_Å": "Ir1 0.00 0.00 4.20; C2 1.51 -2.66 5.07; H3 1.62 -2.20 6.07; H4 1.49 -3.76 5.16; H5 2.39 -2.38 4.48; N6 0.30 -2.15 4.39; C7 -0.85 -2.29 5.19; C8 -1.32 -3.59 5.74; H9 -2.38 -3.76 5.49; H10 -0.74 -4.42 5.32; H11 -1.23 -3.61 6.84; N12 -1.39 -1.12 5.34; C13 -2.66 -0.83 5.97; H14 -3.30 -0.28 5.26; H15 -3.19 -1.75 6.29; H16 -2.50 -0.19 6.84; C17 2.53 1.31 4.18; O18 2.84 1.19 5.30; C19 -0.39 1.73 4.71; O20 -0.64 2.71 5.28; Zn(l) -1.46 -0.48 2.15; Zn(l) 1.49 -0.46 2.15; Zn(l) 0.04 1.84 2.18; Zn(l) 0.07 -2.88 2.28; Zn(l) 2.90 1.96 2.24"}}, "notes": ["Where a top lies below the reactants or the products, the barrier is only the rise to the higher of those.", "In RPBE the reactant lies above the free molecule at this structure, so barriers and rates from that state mean little there."], "run_times": ["a search for a fragment's layers with the learned potential PET-MAD (179 atoms): 5,122 s on 16 vCPUs (AMD EPYC).", "anneals by molecular dynamics, and relaxations with a learned potential, and not DFT (175 atoms): 144 s on one shared H100.", "relaxations with a learned potential, and not DFT (175 atoms): 4 s on one shared H100.", "rev-vdW-DF2 relaxation of a slab in our DFT code, 2 runs (175 atoms): 151 to 372 s each on 16 vCPUs (AMD EPYC, Intel Xeon).", "a run of our DFT code that needed more memory, 3 runs (175 to 195 atoms): 281 to 346 s each on 16 vCPUs (AMD EPYC, Intel Xeon).", "rev-vdW-DF2 single point on a slab in our DFT code, with a search for lower electronic states, 3 runs (175 to 195 atoms): 938 to 1,450 s each on 32 vCPUs (AMD EPYC, Intel Xeon).", "a search for a fragment's poses with the learned potential PET-MAD (195 atoms): 3,213 s on 16 vCPUs (Intel Xeon).", "a search for a step's saddles with the learned potential PET-MAD (195 atoms): 2,462 s on 16 vCPUs (AMD EPYC).", "rev-vdW-DF2 search for a saddle and its ends in our DFT code, with the learned potential PET-MAD choosing the steps (195 atoms): 4,269 s on 16 vCPUs (AMD EPYC).", "r²SCAN+rVV10 single point on a slab in our DFT code, with a search for lower electronic states, 2 runs (175 to 195 atoms): 1,461 to 2,376 s each on 16 vCPUs (Intel Xeon).", "optB88-vdW single point on a slab in our DFT code, with a search for lower electronic states, 2 runs (175 to 195 atoms): 381 to 445 s each on 16 vCPUs (AMD EPYC, Intel Xeon).", "RPBE single point on a slab in our DFT code, with a search for lower electronic states, 2 runs (175 to 195 atoms): 221 to 567 s each on 16 vCPUs (AMD EPYC, Intel Xeon).", "rev-vdW-DF2 single point on a slab in our DFT code, with a search for lower electronic states (175 atoms): 119 s on 16 vCPUs (AMD EPYC).", "rev-vdW-DF2 force constants of an adsorbate by finite differences in our DFT code, 4 runs (195 atoms): 2,106 to 5,002 s each on 16 vCPUs (AMD EPYC, Intel Xeon)."]}